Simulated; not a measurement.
{"formula": "ErCuGe", "space_group": "P6_3mc", "property": "surface energy and work function", "of": {"face": "(1 0 -1 0)", "termination": "CuGe, with 2 Er at 1.22 Å beneath it as cut"}, "method": {"name": "r²SCAN on a slab", "program": "our DFT code", "known_error": "In our r²SCAN tests, work functions were 0.2 eV too low on average and up to 0.7 (37 faces of 16 crystals), and five elements' mean surface energies within 21% of measurement; compounds' are untested."}, "notes": ["The surface stress is rough: in our test on one face of a metal, it went from 0.8 to 1.9 N/m with the mesh and the thickness.", "The slab is bare and stoichiometric. A learned potential (PET-OMat) chose its cut and starting positions, from which r²SCAN relaxed it. A reconstruction may have been missed, and no other thickness was tried.", "The remaining notes are on the crystal's structure and ground state.", "Er is calculated as trivalent, with its 4f electrons held in the core, so their moment and levels are left out. Its PAW file is pslibrary's, regenerated with an added f projector that was set by agreement with VASP."], "structure": {"cell": {"a": 4.21, "c": 7.103}, "sites": [["Er", "2a", 0, 0, 0], ["Cu", "2b", "1/3", "2/3", 0.2109], ["Ge", "2b", "1/3", "2/3", 0.7762]], "relaxed_in": "r²SCAN", "starting_structure": "a calculated one from the Materials Project", "slab": {"atoms": 24, "thickness_A": 14.6, "surface_cell": {"a": 4.21, "b": 7.1, "gamma": 90.0}}}, "values": {"surface_energy_J_per_m2": 1.87, "work_function_eV": 4.53, "tensile_surface_stress_averaged_over_directions_N_per_m": 0.9, "outer_atoms_move_out_from_slab_middle_A": {"Cu": -0.13, "Ge": -0.04}}, "ground_state": {"method": "r²SCAN", "program": "our DFT code", "energy_above_hull_meV_per_atom": 0, "magnetic_order_without_4f_moments": "none"}, "notes_on_the_results": {"notes": ["The cut breaks 13.4 Cu–Ge (2.47 Å), 13.4 Er–Cu (2.86 to 3.18 Å) and 13.4 Er–Ge (2.90 to 3.12 Å) bonds per nm², for the two new faces together.", "Another cut of this face gives 1.86 J/m²."]}, "run_times": {"this_property": ["The learned potential PET-OMat, first guess at the structure, which DFT may not use (6 atoms): 10 s on 4 vCPUs (AMD EPYC).", "The learned potential PET-OMat, screening and relaxations of candidate slabs, 3 runs (at most 112 atoms): from 35 s (1 face) to 3.2 min (13 faces) on 16 vCPUs, summing to 4.7 min.", "Our DFT code, r²SCAN relaxation in a fixed cell, 2 runs (cell with vacuum): 3.3 min (30 atoms, 36 k-points, 10 steps) and 6.1 min (60 atoms, 20 k-points, 7 steps) on 16 vCPUs (AMD EPYC).", "Our DFT code, r²SCAN single point (30 atoms, 78 k-points, cell with vacuum): 5 s on one H100 GPU.", "Our DFT code, r²SCAN single point, 3 runs: from 20 s (6 atoms, 1,690 k-points) to 5.3 min (12 atoms, 1,092 k-points) on 4 vCPUs, summing to 6.4 min.", "Our DFT code, r²SCAN single point (60 atoms, 42 k-points, cell with vacuum): 4.2 min on 16 vCPUs (AMD EPYC).", "Our DFT code, r²SCAN relaxation in a fixed cell, 4 runs (cell with vacuum): from 15 s (12 atoms, 81 k-points, 4 steps) to 1.7 min (24 atoms, 54 k-points, 5 steps) on 16 vCPUs, summing to 3.4 min.", "Our DFT code, r²SCAN single point, 2 runs: 70 s (12 atoms, 169 k-points, cell with vacuum) and 98 s (6 atoms, 1,872 k-points) on 4 vCPUs (Intel Xeon).", "Our DFT code, r²SCAN single point, 4 runs: from 20 s (12 atoms, 1,040 k-points) to 1.7 min (24 atoms, 104 k-points, cell with vacuum) on 16 vCPUs, summing to 4.0 min.", "Together these used 7.5 vCPU-hours and 5 s of an H100.", "These runs were for 6 cuts of its faces together."]}}